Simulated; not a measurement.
{"formula": "ZrCrGe", "space_group": "P-62m", "property": "relaxed structure and formation energy", "method": {"name": "r²SCAN", "program": "dft", "known_error": "On magnetic metals in our tests, it missed measured formation enthalpies by 0.08 eV per atom and volumes by 2% on average. Its competing phases and elements may have used any of our builds. Put on one zero, their energies agreed within 0.13 meV per atom in nine of ten, but about one magnetic run in fifty ended in another state."}, "notes": ["A learned potential took the relaxation's first steps, and DFT finished it. No distortion of lower symmetry was looked for, except any that an order of spins or orbitals brings, so the crystal may be unstable against one.", "The hull is built from a list of measured and predicted phases of these elements, in the same method. Most of those were relaxed by a learned potential and then loosely by DFT, which in a few left the potential's cell as it was.", "In our tests the cohesive energies of 22 transition metals missed by 0.4 eV per atom on average, and a compound carries its elements' errors in proportion.", "The states at the Fermi level are averaged over about 0.1 eV.", "A label such as Ge1 counts that element's sites, in the structure's order.", "The formation energy is relative to ω-Zr (lower in r²SCAN than its usual form), antiferromagnetic bcc Cr and diamond Ge.", "r²SCAN puts the magnetic metals Cr, Fe and Co too low in energy beside many of their compounds, so one that has been made can seem unstable, most of all where that element is among its competing phases. In our tests, the formation energies of CoSb, Co₂P, Zr₂Co, HfCo₂, FeGe, FeSi and Cr₃Si lay about 0.1 to 0.2 eV per atom above measured ones, but those of Pt's alloys with Cr or Fe (CrPt₃, FePt, FePt₃ and Fe₃Pt) lay about as far below.", "r²SCAN can give a metal moments that are too large, or that the real one lacks, and can choose the wrong order.", "r²SCAN's large moments on Cr made several metals' volumes over 5% too large in our tests."], "values": {"formation_energy_eV_per_atom": -0.544, "energy_above_hull_meV_per_atom": 59, "cohesive_energy_eV_per_atom": 4.9, "band_gap_eV": 0.0, "states_at_fermi_level_per_eV_per_atom": 0.46, "unenhanced_sommerfeld_coefficient_mJ_per_K2_per_mol_of_atoms": 1.09, "density_g_per_cm3": 7.05, "volume_Å3_per_atom": 16.95, "magnetic_order": "ferromagnetic", "kind_of_order_is_decided_in_this_method": true, "net_moment_μB_per_formula_unit": 2.08, "dimensions_of_bonding": 3, "is_polar": false, "nearest_neighbours_Å": {"Cr–Ge": 2.52, "Zr–Ge": 2.79}, "neighbours": {"Zr": "5 Ge (4 at 2.79 and 1 at 2.81 Å), 6 Cr (2 at 3.02 and 4 at 3.09 Å) and 4 Zr at 3.58 Å", "Cr": "4 Ge (2 at 2.52 and 2 at 2.64 Å), 2 Cr at 2.89 Å and 6 Zr (2 at 3.02 and 4 at 3.09 Å)", "Ge1": "6 Cr at 2.52 Å and 3 Zr at 2.81 Å", "Ge2": "3 Cr at 2.64 Å and 6 Zr at 2.79 Å"}, "shortest_distances_of_other_pairs_Å": {"Ge–Ge": 3.76}, "lowest_mixture_of_other_formulas": [{"formula": "ZrGe", "space_group": "Pnma", "share_of_atoms": 0.667, "formation_energy_eV_per_atom": -0.875, "structure_is_from": "the Materials Project"}, {"formula": "Cr", "share_of_atoms": 0.333}], "energy_above_that_mixture_meV_per_atom": 39}, "structure": {"cell": {"a": 6.842, "c": 3.763}, "sites": [["Zr", "3f", 0.411, 0, 0], ["Cr", "3g", 0.7559, 0, 0.5], ["Ge", "1a", 0, 0, 0], ["Ge", "2d", "1/3", "2/3", 0.5]], "relaxed_in": "r²SCAN", "before_relaxation": {"source": "a calculated one from the Alexandria database", "space_group": "P-62m", "cell": {"a": 6.845, "c": 3.716}, "sites": [["Zr", "3f", 0.4091, 0, 0], ["Cr", "3g", 0.7574, 0, 0.5], ["Ge", "1a", 0, 0, 0], ["Ge", "2d", "1/3", "2/3", 0.5]]}}, "notes_on_the_results": {"notes": ["The crystal lies 59 meV per atom above another structure of this formula, one built by analogy with a form of ZrVGe, in space group I4/mmm. That structure has a formation energy of −0.603 eV per atom and 17.3 Å³ per atom, and is listed with 6 atoms in its primitive cell. On its own mesh of k-points, that structure's gap is zero in r²SCAN."]}, "run_times": {"relaxation_and_ground_state": ["The learned potential PET-OMat, first guess at the structure, which DFT may not use (9 atoms): 9 s on 4 vCPUs (Intel Xeon).", "r²SCAN single point, 2 runs (9 atoms, spin-polarised): 40 s (112 k-points) and 56 s (250 k-points, light settings) on 4 vCPUs (Intel Xeon).", "r²SCAN relaxation, 4 runs (spin-polarised): from 28 s (9 atoms, 360 k-points, 6 steps) to 2.3 min (18 atoms, 120 k-points, 9 steps) on 16 vCPUs (Intel Xeon), summing to 5.9 min.", "r²SCAN single point, 8 runs: from 12 s (9 atoms, 250 k-points, light settings) to 43 s (9 atoms, 832 k-points, spin-polarised) on 4 vCPUs (Intel Xeon), summing to 4.1 min.", "r²SCAN single point, 8 runs (spin-polarised): from 13 s (36 atoms, 75 k-points, light settings) to 3.3 min (18 atoms, 416 k-points) on 16 vCPUs, summing to 8.1 min.", "r²SCAN single point with band energies (9 atoms, 832 k-points, bands at 148 k-points, spin-polarised): 36 s on 16 vCPUs (Intel Xeon).", "Together these used 4.3 vCPU-hours."]}}